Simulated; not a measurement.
{"film": "amorphous In–Zn oxide (In:Zn = 1:3)", "defect": "one H in an oxygen vacancy", "method": "Plane-wave PAW DFT in VASP 6.6.1, with the potentials In_d, Ga_d_GW, Zn, O and H, at 450 eV, in a periodic amorphous cell of about 72 metal atoms, made self-consistent at the one k-point (¼, ¼, ¼). Each run begins with a rough one in PBEsol, which in a charged cell gives a BRMIX warning, as it starts from neutral atoms. Every run is a single point at a structure that r²SCAN relaxed in our DFT code, in a cell that a learned potential had quenched. A defect's structure is a minimum from a search about one site. It needn't be the lowest there, nor its charge the stable one. The cell has one defect for about 100 O, and a uniform background cancels any charge. Its O are matched to the perfect film's by the least movement, which also names any vacant site, and a distance from the defect is from the nearest of that site and its H. r²SCAN and LAK are meta-GGAs, and HSE06 is a screened hybrid. A quadrupole coupling, as NMR sees it, is C_Q = eQV_zz/h, where V_zz is the largest principal value in size of the electric field gradient at the nucleus, with the atoms at rest and no spin. η is that tensor's asymmetry, from 0 to 1, and near 1 the sign of C_Q means little. Q is 2.85783 for ²H, −25.58 for ¹⁷O, 772 for ¹¹⁵In, 107 for ⁷¹Ga and 122 for ⁶⁷Zn, in mb (Pyykkö, Mol. Phys. 116, 1328, 2018), the last good to 8%. The cores are frozen, so their polarisation is left out. The atoms described are any H, any hydroxyl's O, the nearest metal to any H on metal and, where electrons are trapped, the nearby metal or pair of metals whose spheres gain most s electrons in r²SCAN. Beside an H, those must also match the metals that hold the electrons in our DFT code. If that leaves no O or no metal, the most changed one is added, which is that within 4 Å whose 1s level the defect moves most, up or down. In, Ga and Zn count as bonded to O within 2.65, 2.35 and 2.5 Å, and to H within 2.45, 2.2 and 2.25, and H to O within 1.3.", "film's_making": "The film is modelled by 7 cubic, periodic and stoichiometric cells of 153 atoms, with no surface and no hydrogen of their own. A learned potential cooled each from a melt, at 30 K/ps from 1,900 to 700 K, at no pressure. Most compositions were cooled more slowly, but those like this one then tend to crystallise. 3 more of this film's cells were dropped for beginning to crystallise. r²SCAN relaxed the cells to zero pressure, though a cube keeps a shear stress of about 1 GPa, and aged them: it put a vacancy (neutral, and +2) or a proton at each O, or a hydride beside each metal atom, relaxed, undid that and relaxed again, and kept any form that was over 0.04 eV lower with no O–O or metal–metal bond. A wider search can still find lower ones. A sputtered or ALD film isn't made so, and its structure may differ.", "known_errors": "Against PySCF's r²SCAN with all electrons in 11 small molecules, the gradients at In, Ga and Zn were on average 10 to 12% too small with the usual potentials, and 2 to 4% with semicore ones, which free the next s and p shells. With either they were about 4% too small at O, and 3% too large at H. In four cells of amorphous InGaZnO₄, semicore potentials raised In's by 10%, Ga's by 9% and Zn's by 4%. No value here is corrected for that. In five defects' cells with the usual potentials, a cutoff of 600 eV or four k-points moved an element's in r²SCAN by under 1% on average. No larger cell was tried, and no second code has repeated a film.", "lab_check": "Against seven measured couplings of Zn, Ga and O in crystalline oxides and hydroxides, r²SCAN's median miss was 20%, which misses our bar of 15%, LAK's 20% and HSE06's 18%. r²SCAN's were 20 to 26% too small at three Ga, 43% at the one Zn, and up to 17% too large at three O. With semicore potentials, which we tried afterwards, its median miss was 18%. We found none at In or H, or in a film.", "series": "Quadrupole couplings: single H atoms in oxygen vacancies in amorphous In–Zn oxide (In:Zn = 1:3)", "cell": {"name": "cell 6, site 74", "atoms_with_no_defect": "In18 Zn54 O81", "side_Å": 12.46, "film's_density_g/cm³": 6.03}, "charge": "−1", "hydrogen_is": "H on metal", "metals_about_the_vacant_site_in_the_perfect_film": "In2Zn2", "atoms_within_4_Å_of_the_defect_or_described_below,_by_their_numbers_in_this_cell,_xyz_in_Å": "the vacant site: -0.12 -0.63 0.79; H 152: 0.00 0.00 0.00; Zn 68: 1.56 0.14 -0.19; In 12: -2.27 -0.94 1.16; In 9: 0.58 -2.86 0.77; O 138: 2.26 -1.42 1.01; O 92: -1.53 -2.90 0.82; O 123: -2.38 -0.73 -1.01; Zn 48: -2.05 1.05 -1.59; Zn 45: -1.27 -0.20 3.36; Zn 51: 1.87 -1.21 2.93; O 84: 2.14 0.28 -2.07; Zn 65: -1.22 -2.13 -1.80; O 127: 0.65 -2.82 2.96; O 78: 2.71 1.73 0.14; O 150: 0.47 -3.16 -1.31; Zn 34: 0.64 0.26 -3.30; O 128: -0.62 1.61 -2.90; O 133: 0.59 -0.19 4.08; Zn 21: 1.62 3.13 0.85; O 144: -0.35 -1.39 -3.41; O 105: -2.20 2.91 -1.03; Zn 63: -0.09 3.28 -2.12; O 104: -1.53 1.69 3.63", "about_this_form": ["In r²SCAN this form's highest filled level lies over the conduction edge or within 0.3 eV of it, so in a larger cell the band may take its electrons.", "Its H is bonded as at charge +1, and metals nearby trap the two further electrons. Except in Ga-rich films with no In, such forms nearly always lie over their site's form at +1 in HSE06, even with the Fermi level at the conduction edge."], "nuclei": [{"nucleus": "²H of atom 152", "is": "an H on metal", "neighbours_(and_how_many_O_each_metal_has)": "Zn at 1.58 Å (3 O); nearest O at 2.69 and 2.85 Å", "C_Q_MHz": {"r²SCAN": 0.064, "LAK": 0.067, "HSE06": 0.065}, "η": {"r²SCAN": 0.06, "LAK": 0.06, "HSE06": 0.06}}, {"nucleus": "¹⁷O of atom 92", "is": "the most changed O within 4 Å", "neighbours_(and_how_many_O_each_metal_has)": "In at 2.11 Å (5 O), In at 2.12 Å (6 O), In at 2.13 Å (3 O)", "from_the_defect_Å": 2.67, "in_the_perfect_film": "In at 2.11 Å (5 O), In at 2.17 Å (6 O), In at 2.34 Å (6 O), In at 2.51 Å (6 O)", "moved_from_there_Å": 0.71, "in_the_perfect_film_in_r²SCAN": {"C_Q_MHz": 1.97, "η": 0.7}, "C_Q_MHz": {"r²SCAN": 4.68, "LAK": 4.38, "HSE06": 4.94}, "η": {"r²SCAN": 0.59, "LAK": 0.62, "HSE06": 0.6}}, {"nucleus": "⁶⁷Zn of atom 68", "is": "the nearest metal to an H on metal", "neighbours": "O at 1.98, 1.99 and 2.08 Å; H at 1.58 Å; nearest metal Zn at 3.00 Å", "from_the_defect_Å": 1.58, "in_the_perfect_film": "O at 1.96, 2.00, 2.01 and 2.04 Å; nearest metal Zn at 3.03 Å", "moved_from_there_Å": 0.25, "in_the_perfect_film_in_r²SCAN": {"C_Q_MHz": -18.5, "η": 0.74}, "C_Q_MHz": {"r²SCAN": -24.2, "LAK": -24.5, "HSE06": -25.4}, "η": {"r²SCAN": 0.52, "LAK": 0.53, "HSE06": 0.51}}, {"nucleus": "¹¹⁵In of atom 12", "is": "a metal with a share of the trapped electrons", "neighbours": "O at 2.13, 2.16 and 2.18 Å; nearest metal Zn at 2.53 Å", "from_the_defect_Å": 2.2, "in_the_perfect_film": "O at 2.10, 2.11, 2.12, 2.13 and 2.24 Å; nearest metal Zn at 2.89 Å", "moved_from_there_Å": 0.14, "s_electrons_gained_in_r²SCAN": 0.21, "in_the_perfect_film_in_r²SCAN": {"C_Q_MHz": 92, "η": 0.4}, "C_Q_MHz": {"r²SCAN": -398, "LAK": -410, "HSE06": -422}, "η": {"r²SCAN": 0.42, "LAK": 0.4, "HSE06": 0.41}}, {"nucleus": "⁶⁷Zn of atom 45", "is": "a metal with a share of the trapped electrons", "neighbours": "O at 1.93, 2.00 and 2.20 Å; nearest metal In at 2.53 Å", "from_the_defect_Å": 2.84, "in_the_perfect_film": "O at 1.94, 1.94, 1.98 and 1.99 Å; nearest metal Zn at 2.67 Å", "moved_from_there_Å": 1.48, "s_electrons_gained_in_r²SCAN": 0.05, "in_the_perfect_film_in_r²SCAN": {"C_Q_MHz": -12.0, "η": 0.28}, "C_Q_MHz": {"r²SCAN": 23.8, "LAK": 24.3, "HSE06": 24.4}, "η": {"r²SCAN": 0.49, "LAK": 0.51, "HSE06": 0.52}}], "other_atoms_within_4_Å": {"columns": "the atom (and its neighbours), its distance from the defect in Å, C_Q in MHz in the perfect film in r²SCAN, the same here in r²SCAN, LAK and HSE06, and η here in r²SCAN", "rows": ["In 9 (5 O, was 6 O) 2.34 239 258 255 271 0.30", "O 138 (InZn3) 2.52 -1.89 2.22 2.11 2.31 0.42", "O 123 (InZn3) 2.69 1.73 -1.50 -1.48 -1.49 0.69", "Zn 48 (4 O) 2.80 -19.0 -24.2 -24.5 -25.5 0.37", "Zn 51 (4 O) 2.97 -20.5 -19.6 -19.9 -20.7 0.66", "O 84 (InZn3) 2.99 -2.46 -2.21 -2.03 -2.39 0.20", "Zn 65 (4 O) 3.04 25.0 22.3 22.8 22.5 0.08", "O 127 (InZn3) 3.17 1.93 2.26 2.13 2.35 0.93", "O 78 (Zn4) 3.22 -1.49 -1.40 -1.36 -1.42 0.60", "O 150 (In2Zn2) 3.35 3.58 3.62 3.39 3.76 0.42", "Zn 34 (4 O) 3.37 16.6 21.7 22.1 22.0 0.29", "O 128 (Zn4) 3.37 -1.47 -1.18 1.10 -1.22 0.91", "O 133 (Zn4) 3.39 -2.43 2.45 2.43 2.47 0.73", "Zn 21 (4 O) 3.63 12.1 22.3 22.8 22.7 0.18", "O 144 (Zn4) 3.70 -1.68 -1.35 -1.26 -1.40 0.72", "O 105 (InZn3) 3.79 -3.82 -3.72 -3.42 -3.92 0.92", "Zn 63 (5 O) 3.91 -25.3 -26.6 -27.0 -27.5 0.37", "O 104 (Zn4, was InZn3) 3.93 -2.15 -2.47 -2.44 -2.54 0.68"]}, "run_times": ["r²SCAN ground state, with core levels and field gradients, in VASP, 2 runs (153 atoms): 536 to 551 s each on 16 vCPUs (Intel Xeon).", "LAK ground state, with core levels and field gradients, in VASP (153 atoms): 577 s on 16 vCPUs (AMD EPYC).", "HSE06 ground state, with core levels and field gradients, in VASP (153 atoms): 1,723 s on 16 vCPUs (AMD EPYC)."]}